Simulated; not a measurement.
{"formula": "Zr8CN2", "space_group": "C2/m", "property": "surface energy and work function", "of": {"face": "(1 0 0)", "termination": "Zr, with Zr3N at 0.75 Å beneath it as cut"}, "method": {"name": "r²SCAN on a slab", "program": "dft", "known_error": "In our r²SCAN tests, work functions were 0.2 eV too low on average and up to 0.7 (37 faces of 16 crystals), and five elements' mean surface energies within 21% of measurement; compounds' are untested."}, "notes": ["The surface stress is rough: in our test on one face of a metal, it went from 0.8 to 1.9 N/m with the mesh and the thickness.", "The cut breaks 31.5 Zr–Zr (3.19 to 3.42 Å) and 5.2 Zr–N (2.20 Å) bonds per nm², for the two new faces together.", "The slab is bare and stoichiometric. A learned potential (PET-OMat) chose its cut and starting positions, from which r²SCAN relaxed it. A reconstruction may have been missed, and no other thickness was tried."], "structure": {"cell": {"a": 10.392, "b": 7.702, "c": 4.95, "beta": 90.68}, "sites": [["Zr", "4i", 0.1779, 0, 0.742], ["Zr", "4i", 0.3937, 0, 0.248], ["Zr", "8j", 0.1036, 0.21, 0.2399], ["C", "2a", 0, 0, 0], ["N", "4i", 0.3897, 0, 0.7476]], "relaxed_in": "r²SCAN", "starting_structure": "a calculated one from the Alexandria database", "slab": {"atoms": 22, "thickness_A": 10.4, "surface_cell": {"a": 4.95, "b": 7.7, "gamma": 90.0}}}, "values": {"surface_energy_J_per_m2": 1.68, "work_function_eV": 3.45, "tensile_surface_stress_averaged_over_directions_N_per_m": 1.7, "outer_atoms_move_out_from_slab_middle_A": {"Zr": -0.06}}, "ground_state": {"method": "r²SCAN", "program": "dft", "energy_above_hull_meV_per_atom": 80, "magnetic_order": "none"}, "run_times": {"this_property": ["The learned potential PET-OMat, first guess at the structure, which DFT may not use (11 atoms): 11 s on 4 vCPUs (AMD EPYC).", "The learned potential PET-OMat, screening and relaxations of candidate slabs, 3 runs (at most 112 atoms): from 29 s (1 face) to 3.4 min (12 faces) on 16 vCPUs, summing to 5.2 min.", "r²SCAN relaxation in a fixed cell, 3 runs (cell with vacuum): from 25 s (33 atoms, 36 k-points, 6 steps) to 2.8 min (44 atoms, 25 k-points, 10 steps) on 16 vCPUs, summing to 3.9 min.", "r²SCAN single point, 6 runs: from 17 s (11 atoms, 1,134 k-points) to 72 s (44 atoms, 49 k-points, cell with vacuum) on 16 vCPUs (AMD EPYC), summing to 4.0 min.", "Together these used 3.5 vCPU-hours.", "These runs were for 3 cuts of its faces together."]}}